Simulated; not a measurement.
{"formula": "In3AlN4", "space_group": "Cm", "property": "point defect", "of": {"defect": "Mg on Al's site"}, "method": {"name": "HSE06 supercell at one k-point, with the atoms held where r²SCAN left them after a search in PBEsol, and corrected for its size", "program": "VASP 6.6.1, with our DFT code for the band gap and the permittivities, and pydefect 0.10.1 for the correction", "known_error": "Only two deep acceptors' levels were checked, which were 0.06 and 0.13 eV deeper than measured."}, "notes": ["Charges from +1 to −1 were calculated, in a supercell of 72 atoms whose images lie 10.3 Å apart. There, at one mean-value k-point, away from Γ, VASP relaxed eight defect structures with PBEsol, and then, with r²SCAN, the best at each charge that the defect held. A relaxation stops, often at its first step in the second functional, once it is predicted to gain under 4 meV more in the first or 8 meV in the second, and that gain is counted. One that runs out of steps may have up to 50 meV left. The size correction (after Kumagai and Oba) uses a static permittivity of 11.2 to 12.2 by axis.", "Only the nearest neighbours are listed, so longer bonds may be left out."], "caution": "Some of these results are doubtful; see the notes after them.", "structure": {"cell": {"a": 12.596, "b": 3.421, "c": 5.952, "beta": 117.86}, "sites": [["In", "2a", 0, 0, 0], ["In", "2a", 0.2424, 0, 0.9055], ["In", "2a", 0.4867, 0, 0.4897], ["Al", "2a", 0.7442, 0, 0.4169], ["N", "2a", 0.1964, 0, 0.2227], ["N", "2a", 0.4326, 0, 0.0973], ["N", "2a", 0.6818, 0, 0.6555], ["N", "2a", 0.9157, 0, 0.5901]], "relaxed_in": "r²SCAN", "starting_structure": "an ordered model of a disordered alloy, made by putting other elements into a structure from the Materials Project or the Crystallography Open Database and relaxing it with the learned potential PET-OMat"}, "values": {"host_band_gap_eV": 1.41, "stable_charges": [0, -1], "transition_levels": [{"charges": "0/-1", "above_valence_band_eV": null, "below_conduction_band_eV": null}]}, "ground_state": {"method": "r²SCAN", "program": "our DFT code", "energy_above_hull_meV_per_atom": 69, "magnetic_order": "none"}, "notes_on_the_results": {"notes": ["VASP then ran HSE06 on two of the defect's structures and on the perfect cell, with the atoms held. Those are the states that were stable in r²SCAN or might become so, and the hybrid hasn't tested any other charge. The valence-band top is the perfect cell's highest level, moved by r²SCAN's step from its k-point to the true top, and the gap of 1.4 eV is HSE06's by our DFT code.", "A carrier is widely spread in the hybrid. In so small a cell its exchange with itself and the size correction then make its level too deep, so that isn't settled. In our tests such acceptors came out 0.15 to 0.35 eV deeper than measured.", "As the Fermi level rises through the gap, the defect's charge goes from 0 to −1. (0/−1) isn't settled, and came out 0.18 eV above the valence-band top and 1.23 eV below the conduction-band bottom. No positive state was found to be stable in the gap.", "Counting from the valence-band top, the study from r²SCAN's energies, in the same gap, has (0/−1) shallow, about 0.051 eV from the valence-band top by a hydrogen-like model.", "At a charge of −1, it has 4 N at 2.07 to 2.16 Å, where Al had 4 N at 1.91 to 1.99 Å. At a charge of 0, with one unpaired electron, it has 4 N at 2.07 to 2.16 Å, where Al had 4 N at 1.91 to 1.99 Å.", "At a charge of 0 a carrier has a wide orbital, which in so small a cell gains up to 0.13 eV too much by exchange with itself, so it may be bound that much less.", "The remaining notes are on the crystal's structure and ground state.", "At its size, the gap in r²SCAN is typically 20 to 40% too narrow, by our tests, and can be under half the real one."]}, "run_times": {"this_property": ["Our DFT code, r²SCAN single point (8 atoms, 80 k-points): 5 s on 4 vCPUs (AMD EPYC).", "Our DFT code, HSE06 single point (8 atoms, 135 k-points): 39 s on 16 vCPUs (AMD EPYC).", "Our DFT code, r²SCAN single point with band energies (8 atoms, 225 k-points, bands at 4 k-points): 9 s on 4 vCPUs (AMD EPYC).", "Our DFT code, r²SCAN DFPT Γ-point phonons, permittivity and Born charges with their ground state (8 atoms, 384 k-points, 384-point k-mesh for the density and further k-points of its own for the field's response): 61 s on 16 vCPUs (AMD EPYC).", "pydefect, finite-size charge corrections, 10 runs: 2 to 3 s each on 4 vCPUs, summing to 22 s.", "Its runs, timed or not, include those on the perfect crystal, and the semilocal search for the defect's structures."]}}